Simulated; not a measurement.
{"formula": "RbNa2NiO2", "space_group": "I4/mmm", "property": "surface energy and band edges", "of": {"face": "(1 0 1)", "termination": "half a plane of Rb, with Na at 1.05 Å beneath it as cut"}, "method": {"name": "r²SCAN on a slab, with HSE06 for the band edges that are marked so", "program": "dft", "known_error": "Magnets with a gap are untested, and on ten faces of other crystals ionisation energies were on average 0.8 eV too low in r²SCAN and 0.4 eV off in HSE06, and up to 1.7 and 1.1 too low."}, "notes": ["The slab was started in the crystal's magnetic order, and no other was tried at the face.", "The moments are sizes, for each element's outermost atoms, however deep those lie. Each is within a sphere whose radius is about 0.4 of its atom's shortest bond, so a change in that bond at the face changes the value by that alone.", "The cut leaves half of one plane on each side, and a face that ends in a whole plane can have very different values.", "The cut breaks 8.2 Na–O (2.39 Å) and 4.1 Rb–O (2.97 Å) bonds per nm², for the two new faces together.", "The slab's atoms weren't shaken in DFT, so any distortion that orders the orbitals at the face may have been missed. In our tests with a U on six faces whose ions have a choice of orbitals, shaking lowered two surface energies, by 12 and 23%.", "The slab is bare and stoichiometric. A learned potential (PET-OMat) chose its cut and starting positions, from which r²SCAN relaxed it, with its middle held. A reconstruction may have been missed.", "The remaining notes are on the crystal's structure and ground state.", "r²SCAN can choose the wrong magnetic order, or give one to a crystal that really has none."], "caution": "Some of these results are doubtful; see the notes after them.", "structure": {"cell": {"a": 4.619, "c": 9.465}, "sites": [["Rb", "2a", 0, 0, 0], ["Na", "4d", 0, 0.5, 0.25], ["Ni", "2b", 0, 0, 0.5], ["O", "4e", 0, 0, 0.3139]], "relaxed_in": "r²SCAN", "starting_structure": "a calculated one from the Materials Project", "slab": {"atoms": 72, "thickness_A": 24.9, "surface_cell": {"a": 5.75, "b": 8.72, "gamma": 103.4}}}, "values": {"surface_energy_J_per_m2": 0.43, "ionisation_energy_eV": 1.0, "electron_affinity_eV": 0.19, "ionisation_energy_hse06_eV": 2.05, "electron_affinity_hse06_eV": -0.97, "tensile_surface_stress_averaged_over_directions_N_per_m": 0.7, "outer_atoms_move_out_from_slab_middle_A": {"Rb": 0.06}, "moment_within_spheres_of_topmost_atoms_μB": {"Ni": 0.82}, "their_moment_within_spheres_in_the_crystal_μB": {"Ni": 0.81}}, "ground_state": {"method": "r²SCAN", "program": "dft", "energy_above_hull_meV_per_atom": 21, "magnetic_order": "antiferromagnetic", "kind_of_order_is_decided_in_this_method": false}, "notes_on_the_results": {"notes": ["Those differ slightly, which adds to the error of any difference between the runs, and can by itself fail a check.", "The ionisation energy lies outside the usual range, so it may be wrong.", "The remaining notes are on the crystal's structure and ground state.", "The magnetic order is undecided, since the lowest states are too close to rank with confidence.", "The gap depends on the order: in r²SCAN and on the same k-points, another state, with a net moment of 1.0 μB per formula unit, has a gap that is 0.10 eV narrower.", "In its magnetic order, a distortion strains the crystal by up to 0.3% and shifts atoms by up to 0.03 Å, which is averaged out in the structure that is given.", "Without a U, the gap in r²SCAN of a compound with moments on an open d shell can be several times too narrow."]}, "run_times": {"this_property": ["The learned potential PET-OMat, first guess at the structure, which DFT may not use (12 atoms): 7 s on 4 vCPUs (Intel Xeon).", "The learned potential PET-OMat, screening and relaxations of candidate slabs, 4 runs: from 59 s (at most 96 atoms, 1 face) to 10 min (at most 96 atoms, 13 faces) on 16 vCPUs (AMD EPYC), summing to 17 min.", "r²SCAN relaxation in a fixed cell, 7 runs (spin-polarised, cell with vacuum): from 58 s (60 atoms, 9 k-points, 5 steps) to 8.1 min (72 atoms, 28 k-points, 5 steps) on 16 vCPUs, summing to 31 min.", "r²SCAN single point, 9 runs (spin-polarised): from 12 s (12 atoms, 180 k-points) to 9.7 min (72 atoms, 20 k-points, cell with vacuum) on 16 vCPUs, summing to 18 min.", "r²SCAN single point with band energies, 2 runs (spin-polarised, cell with vacuum): 2.5 min (96 atoms, 12 k-points, bands at 14 k-points) and 9.8 min (72 atoms, 20 k-points, bands at 29 k-points) on 16 vCPUs (AMD EPYC).", "r²SCAN single point with band energies, 2 runs (12 atoms, bands at 1 k-point, spin-polarised): 14 s (50 k-points) and 31 s (100 k-points) on 4 vCPUs (Intel Xeon).", "HSE06 single point with band energies, 2 runs (12 atoms, 50 k-points, spin-polarised): 25 s (bands at 2 k-points) and 25 s (bands at 1 k-point) on 16 vCPUs (AMD EPYC).", "HSE06 single point, 2 runs (spin-polarised, cell with vacuum): 4.3 min (60 atoms, 4 k-points) and 6.5 min (48 atoms, 6 k-points) on 16 vCPUs (AMD EPYC).", "r²SCAN single point, with its SCF unconverged (48 atoms, 50 k-points, spin-polarised, cell with vacuum): 29 min on 16 vCPUs (AMD EPYC).", "r²SCAN single point, with its SCF unconverged, 2 runs (72 atoms, 50 k-points, spin-polarised, cell with vacuum): 52 min to 1.7 h each on 32 vCPUs (Intel Xeon).", "r²SCAN single point (48 atoms, 50 k-points, spin-polarised, cell with vacuum): 1.8 h on 32 vCPUs (Intel Xeon).", "r²SCAN single point, out of memory (72 atoms, 50 k-points, spin-polarised, cell with vacuum): 2 s on 32 vCPUs (Intel Xeon).", "Together these used 172 vCPU-hours.", "These runs were for 3 cuts of its faces together."]}}